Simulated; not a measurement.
{"formula": "Ba2Pd3GaSn4", "space_group": "P-4m2", "property": "Mössbauer parameters", "of": {"nucleus": "119Sn"}, "method": {"name": "r²SCAN", "program": "dft", "known_error": "In our tests its isomer shifts missed 27 measured ones by 0.12 mm/s on average, and its splittings were typically a quarter off, and too large for tin(II)."}, "notes": ["The parameters are for atoms at rest. Velocities are for the γ ray of 23.87 keV. The splitting has the sign of eQVzz, for the excited level's tabulated quadrupole moment Q of −132 mb (Stone, IAEA, INDC(NDS)-0833, 2021). A site's number counts its element's sites in the structure's order.", "The isomer shift is against CaSnO₃ or SnO₂, from the density at the nucleus by a straight line that is fitted to the measured shifts of 27 sites. How well it ranks similar crystals hasn't been tested.", "Spin–orbit coupling is left out, which can move the gradients at and beside Sn. In our tests it moved some heavy elements' by next to nothing, and Bi's in Bi₂Se₃ by over half."], "values": {"sites": {"Sn1": {"isomer_shift_mm_per_s": 1.96, "quadrupole_splitting_mm_per_s": 1.18, "Vzz_1e21_V_per_m2": -14.2, "asymmetry": 0, "Vzz_axis": "along c"}, "Sn2": {"isomer_shift_mm_per_s": 1.97, "quadrupole_splitting_mm_per_s": 0.96, "Vzz_1e21_V_per_m2": -11.5, "asymmetry": 0, "Vzz_axis": "along c"}, "Sn3": {"isomer_shift_mm_per_s": 1.99, "quadrupole_splitting_mm_per_s": -0.41, "Vzz_1e21_V_per_m2": 4.63, "asymmetry": 0.63, "Vzz_axis": "at right angles to c"}}, "mean_isomer_shift_mm_per_s": 1.98}, "structure": {"cell": {"a": 4.724, "c": 11.125}, "sites": [["Ba", "2g", 0, 0.5, 0.247], ["Pd", "1a", 0, 0, 0], ["Pd", "2g", 0, 0.5, 0.6237], ["Ga", "1b", 0.5, 0.5, 0], ["Sn", "1c", 0.5, 0.5, 0.5], ["Sn", "1d", 0, 0, 0.5], ["Sn", "2g", 0, 0.5, 0.8685]], "relaxed_in": "r²SCAN", "starting_structure": "a calculated one from the Alexandria database"}, "ground_state": {"method": "r²SCAN", "program": "dft", "energy_above_hull_meV_per_atom": 38, "magnetic_order": "none"}, "notes_on_the_results": {"notes": ["By Löwdin's projections, Sn1's valence shell holds 1.40 s and 2.65 p electrons, of which the p orbital along the axis of Vzz holds 1.01 electrons, and the two across it 0.82 each on average; Sn2's valence shell holds 1.42 s and 2.66 p electrons, of which the p orbital along the axis of Vzz holds 0.99 electrons, and the two across it 0.83 each on average; Sn3's valence shell holds 1.33 s and 2.69 p electrons, of which the p orbital along the axis of Vzz holds 0.83 electrons, and the two across it 0.93 each on average. These counts move charge from anions to cations, so they compare only between sites with like neighbours, and to about 0.03 electron. In our tests an imbalance of under 0.2 electron followed the gradient poorly. In a few test crystals an s electron was worth about +3.6 mm/s of shift, and a p electron −0.4."]}, "run_times": {"this_property": ["r²SCAN single point with electric field gradients, 2 runs (10 atoms): 15 s (768 k-points) and 34 s (1,620 k-points) on 16 vCPUs (AMD EPYC).", "r²SCAN single point (10 atoms, 384 k-points): 50 s on 4 vCPUs (AMD EPYC).", "Together these used 16 vCPU-minutes."]}}